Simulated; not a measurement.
{"material": "amorphous Si₀.₆Ca₀.₄O₁.₆ on monolayer MoS₂", "family": "amorphous insulators on monolayer channels", "design": {"channel": "MoS2", "host": "Si", "guest": "Ca", "share": 0.4, "nitrogen": 0}, "what": "one periodic stack of amorphous Si₀.₆Ca₀.₄O₁.₆ and monolayer MoS₂, with two interfaces", "formula": "Ca20Mo12H8O84S24Si30", "method": "A stack is periodic, with one perfect trigonal prismatic sheet of 12 formula units between the two faces of a film of the insulator. The film was melted and quenched alone by the learned potential PET-MAD, with every mass set to 25 u, and four hydrogens on each face, which extra anions balance (two H₂O in an oxide). Restraints kept it within 21 Å, the anions apart, and each hydrogen on an anion near its face. That potential, with D3's dispersion, laid the sheet on the film and set the stack's height. Then r²SCAN+rVV10 relaxed its atoms for up to about eight steps at Γ, and r²SCAN at one other k-point lined up the sheet and the film's middle by the potentials at their atoms. The insulator's edges are medians over 6 cells of the glass alone, which PET-MAD quenched and r²SCAN relaxed. They are from PBE0 with 1/ε∞ of exact exchange, in one snapshot of PET-MAD's zero-point and 300 K vibrations. The sheet is cut from the 2H crystal, as r²SCAN+rVV10 relaxes that. Its edges are the free sheet's in HSE06, each moved as spin–orbit coupling moves r²SCAN's. The code is our DFT code, but for the crystal, the spin–orbit shifts and the glass's ε∞, which are VASP's.", "check_against_measurements": {"summary": "This method failed its check, against 20 barriers for holes by photoemission on MoS₂ and WS₂ of one or more layers. A change of insulator was 1.31 eV off (root mean square), where 0.5 was allowed and predicting no change gives 1.28. The values were 1.0 eV off, and the worst, one each of TiO₂ and ZnO, 2.5 eV. Three changes of channel on silica were 0.95 eV off, against 0.57. Six conduction edges by internal photoemission were from 0.4 eV too low to 1.4 eV too high. These figures are from before hydrogen was tethered to the anions in the melt. The channel's gap, which the barrier for electrons subtracts, is unchecked, as are the density, the permittivity and the bonds.", "properties": {}}, "caveats": ["The barriers rest on the dipoles of the film's faces, which the potential and the assumed amount of hydrogen set, and the standard errors leave that out. The potential feels no long-range field, and nothing keeps a film unpolarised. So a stack's barriers are for the film's middle, between faces whose own can differ by 2 eV. An insulator that is grown on a sheet may meet it quite differently, and its screening of the sheet's gap isn't included.", "A stack has a gap if r²SCAN gives it over 0.3 eV at its one k-point. The others are averaged in, and the mean is unsound if they are the majority.", "By our own rule, a cell is partly crystallised if its cations' strongest Bragg peak is over half a perfect crystal's. Glassy ones have 0.15 to 0.4 of it, and some lie between.", "The hybrid's gaps of these glasses can miss those of real films by about 2 eV either way. Silica's is 9.9 eV against a measured 8.9 (Afanas'ev and Stesmans, 2000).", "The quick quench leaves defects in some films, such as molecules of water, or silicon with under four anions."], "against_photoemission": "This very pair wasn't compared. In the check's SiO₂ on monolayer MoS₂, the insulator's conduction edge over the channel's valence edge is 1.41 eV above one group's measured value. In the check's SiO₂ on multilayer MoS₂, the insulator's conduction edge over the channel's valence edge is 0.97 eV above one group's measured value. This design may miss by another amount.", "this_stack": {"electron_barrier_ev": 3.336, "hole_barrier_ev": 2.461, "r2scan_gap_at_one_k_point_ev": 2.096}, "mean_of_all_stacks": {"electron_barrier_ev": 3.211, "hole_barrier_ev": 2.586, "percent_with_a_gap": 100.0}, "partly_crystallised": false, "strongest_bragg_peak_of_the_cations": 0.192, "closest_pair_across_without_hydrogen": {"atoms": "S–O", "angstrom": 3.0}, "hydrogens_on_no_anion": 0, "oxygens_with_two_or_more_hydrogens": 0, "silicons_with_under_four_anions": 0, "quench_ps": 14.1, "structure_from_learned_potential": {"lattice_angstrom": [[11.0, 0.0, 0.0], [-5.5, 9.526, 0.0], [0.0, 0.0, 27.056]], "sites_fractional": [["Mo", 0.1873, 0.6856, 0.0662], ["S", 0.8556, 0.3541, 0.0089], ["S", 0.856, 0.3554, 0.1235], ["Mo", 0.3563, 0.0212, 0.0668], ["S", 0.0215, 0.6873, 0.0088], ["S", 0.0209, 0.6865, 0.1237], ["Mo", 0.189, 0.1876, 0.0668], ["S", 0.8568, 0.8548, 0.0098], ["S", 0.8553, 0.8529, 0.1242], ["Mo", 0.3551, 0.5199, 0.0665], ["S", 0.0229, 0.1871, 0.0092], ["S", 0.0236, 0.1894, 0.1242], ["Mo", 0.5231, 0.8535, 0.0666], ["S", 0.1887, 0.5199, 0.0088], ["S", 0.1885, 0.5195, 0.1235], ["Mo", 0.5229, 0.3543, 0.0666], ["S", 0.1894, 0.0209, 0.0095], ["S", 0.1885, 0.0211, 0.1242], ["Mo", 0.6886, 0.6864, 0.0666], ["S", 0.3554, 0.3533, 0.0092], ["S", 0.3559, 0.3543, 0.1242], ["Mo", 0.857, 0.0214, 0.0669], ["S", 0.5223, 0.6867, 0.0092], ["S", 0.5218, 0.6867, 0.124], ["Mo", 0.6899, 0.1882, 0.0664], ["S", 0.3567, 0.8542, 0.0096], ["S", 0.355, 0.8525, 0.1234], ["Mo", 0.8551, 0.5207, 0.0662], ["S", 0.5227, 0.1872, 0.0092], ["S", 0.5244, 0.1885, 0.124], ["Mo", 0.0223, 0.8535, 0.0667], ["S", 0.6886, 0.5206, 0.0087], ["S", 0.6892, 0.5208, 0.1241], ["Mo", 0.0221, 0.3538, 0.0663], ["S", 0.6899, 0.0208, 0.0093], ["S", 0.6896, 0.0222, 0.1237], ["O", 0.3787, 0.6121, 0.4005], ["O", 0.8538, 0.3182, 0.4695], ["Si", 0.3764, 0.1462, 0.5242], ["O", 0.8525, 0.598, 0.6582], ["Si", 0.7634, 0.7069, 0.4794], ["O", 0.7856, 0.2248, 0.5576], ["O", 0.4803, 0.1097, 0.6785], ["O", 0.6878, 0.0353, 0.4895], ["O", 0.1604, 0.4561, 0.669], ["Si", 0.8195, 0.498, 0.8125], ["O", 0.5498, 0.9301, 0.2353], ["O", 0.9591, 0.1579, 0.5075], ["O", 0.4752, 0.7909, 0.3236], ["Ca", 0.8338, 0.6514, 0.357], ["Si", 0.2289, 0.9199, 0.6048], ["O", 0.8704, 0.2617, 0.2464], ["Ca", 0.0743, 0.5348, 0.5001], ["O", 0.731, 0.1001, 0.8235], ["O", 0.3652, 0.407, 0.2948], ["Ca", 0.6494, 0.814, 0.2729], ["Ca", 0.4397, 0.4872, 0.5428], ["Si", 0.1571, 0.008, 0.3694], ["O", 0.7992, 0.8374, 0.8132], ["O", 0.0654, 0.6883, 0.3249], ["O", 0.0999, 0.1595, 0.7758], ["O", 0.5296, 0.8832, 0.4197], ["O", 0.4902, 0.3053, 0.5421], ["Si", 0.0369, 0.7735, 0.5256], ["Si", 0.8027, 0.1848, 0.6134], ["Si", 0.8344, 0.7566, 0.8547], ["Ca", 0.0471, 0.594, 0.626], ["O", 0.1724, 0.7898, 0.4994], ["O", 0.8928, 0.9333, 0.6237], ["O", 0.4867, 0.1117, 0.806], ["Si", 0.3229, 0.0344, 0.7045], ["O", 0.14, 0.4671, 0.314], ["Si", 0.6393, 0.2334, 0.6928], ["Si", 0.76, 0.9213, 0.6522], ["O", 0.7628, 0.6075, 0.4365], ["Si", 0.4223, 0.7647, 0.3783], ["O", 0.9648, 0.2285, 0.6247], ["O", 0.8212, 0.5408, 0.7543], ["O", 0.1494, 0.422, 0.4508], ["Si", 0.7453, 0.5366, 0.7033], ["O", 0.4687, 0.2314, 0.8915], ["O", 0.1076, 0.2414, 0.2692], ["Si", 0.8714, 0.9909, 0.3596], ["O", 0.6014, 0.437, 0.3307], ["Ca", 0.8098, 0.7079, 0.5953], ["O", 0.9682, 0.515, 0.8277], ["O", 0.7069, 0.0201, 0.6242], ["O", 0.31, 0.1695, 0.722], ["O", 0.2141, 0.9805, 0.6578], ["O", 0.7002, 0.8064, 0.4618], ["O", 0.7572, 0.9338, 0.7109], ["Ca", 0.4087, 0.2685, 0.6297], ["O", 0.2263, 0.1315, 0.5126], ["O", 0.6955, 0.2009, 0.7421], ["Si", 0.2989, 0.7805, 0.7714], ["O", 0.2934, 0.406, 0.7422], ["O", 0.2112, 0.8261, 0.911], ["Si", 0.6561, 0.325, 0.3523], ["O", 0.3843, 0.4294, 0.4615], ["Si", 0.5471, 0.6185, 0.6644], ["Si", 0.5299, 0.4488, 0.2761], ["O", 0.1556, 0.6727, 0.2262], ["O", 0.6496, 0.6144, 0.7086], ["O", 0.765, 0.762, 0.9077], ["O", 0.2477, 0.0271, 0.8473], ["Ca", 0.6094, 0.7675, 0.7661], ["O", 0.2853, 0.1241, 0.4023], ["Si", 0.658, 0.1788, 0.8022], ["O", 0.2016, 0.0076, 0.3135], ["O", 0.9258, 0.8158, 0.5007], ["O", 0.4482, 0.8127, 0.7875], ["O", 0.0259, 0.0368, 0.3807], ["O", 0.6208, 0.3715, 0.6936], ["Si", 0.3161, 0.5293, 0.4535], ["Si", 0.1638, 0.8611, 0.8582], ["Ca", 0.9882, 0.501, 0.272], ["O", 0.6737, 0.6132, 0.526], ["Si", 0.2586, 0.2499, 0.7637], ["Si", 0.8317, 0.1889, 0.5039], ["O", 0.2977, 0.8078, 0.3808], ["O", 0.8036, 0.0338, 0.4059], ["Ca", 0.4186, 0.3632, 0.3875], ["Si", 0.1224, 0.7263, 0.381], ["O", 0.3574, 0.0212, 0.2266], ["Ca", 0.8784, 0.058, 0.7815], ["O", 0.3707, 0.2789, 0.8081], ["O", 0.7066, 0.3366, 0.8234], ["O", 0.0016, 0.8148, 0.8617], ["O", 0.0505, 0.5975, 0.4178], ["Si", 0.6834, 0.9358, 0.4448], ["O", 0.6223, 0.6049, 0.2583], ["O", 0.6368, 0.7615, 0.6333], ["Ca", 0.3905, 0.8575, 0.5237], ["O", 0.6, 0.307, 0.4092], ["Ca", 0.14, 0.2034, 0.4498], ["O", 0.1921, 0.7715, 0.8157], ["Ca", 0.0474, 0.0822, 0.568], ["O", 0.8225, 0.4161, 0.3429], ["Ca", 0.2992, 0.8352, 0.2797], ["Ca", 0.6008, 0.1606, 0.2455], ["O", 0.5036, 0.4972, 0.6256], ["Si", 0.3977, 0.1663, 0.8383], ["O", 0.8818, 0.0205, 0.2312], ["O", 0.5728, 0.1711, 0.3282], ["Ca", 0.6898, 0.3989, 0.4849], ["Ca", 0.4555, 0.066, 0.4071], ["O", 0.254, 0.7906, 0.6045], ["O", 0.4429, 0.0777, 0.4887], ["O", 0.3529, 0.6375, 0.4995], ["Si", 0.2029, 0.3648, 0.313], ["O", 0.7899, 0.8327, 0.3414], ["O", 0.5078, 0.3177, 0.2437], ["O", 0.7668, 0.5893, 0.8433], ["O", 0.1093, 0.4668, 0.5774], ["O", 0.2194, 0.622, 0.7435], ["O", 0.9441, 0.6164, 0.549], ["O", 0.0894, 0.8516, 0.3959], ["O", 0.3554, 0.0579, 0.5781], ["Si", 0.1239, 0.3656, 0.6161], ["O", 0.1922, 0.305, 0.3675], ["O", 0.4288, 0.6347, 0.6949], ["Si", 0.2697, 0.5242, 0.715], ["O", 0.8726, 0.0991, 0.3183], ["Ca", 0.9913, 0.3849, 0.3891], ["O", 0.0804, 0.8778, 0.576], ["Si", 0.9332, 0.1667, 0.2639], ["O", 0.7514, 0.2691, 0.6487], ["O", 0.2229, 0.3013, 0.603], ["O", 0.2927, 0.8988, 0.735], ["Ca", 0.272, 0.1555, 0.2501], ["H", 0.8828, 0.0298, 0.1957], ["H", 0.1859, 0.6536, 0.1955], ["H", 0.5334, 0.913, 0.2005], ["H", 0.3442, 0.9747, 0.1953], ["H", 0.5635, 0.3088, 0.8892], ["H", 0.3025, 0.8347, 0.911], ["H", 0.742, 0.8354, 0.9096], ["H", 0.054, 0.6017, 0.8203]]}, "structure_after_r2scan": {"lattice_angstrom": [[11.0, 0.0, 0.0], [-5.5, 9.526, 0.0], [0.0, 0.0, 27.056]], "sites_fractional": [["Mo", 0.2177, 0.711, 0.0641], ["S", 0.8855, 0.3785, 0.0068], ["S", 0.8864, 0.3794, 0.1224], ["Mo", 0.3863, 0.0457, 0.0647], ["S", 0.0507, 0.7108, 0.0067], ["S", 0.0521, 0.7118, 0.1222], ["Mo", 0.2197, 0.2125, 0.0644], ["S", 0.887, 0.8791, 0.0073], ["S", 0.8863, 0.8775, 0.1223], ["Mo", 0.3863, 0.5453, 0.0645], ["S", 0.0527, 0.2118, 0.0067], ["S", 0.0535, 0.2127, 0.1223], ["Mo", 0.5533, 0.8782, 0.0646], ["S", 0.2191, 0.5448, 0.0065], ["S", 0.2191, 0.5449, 0.1218], ["Mo", 0.5528, 0.3786, 0.0651], ["S", 0.22, 0.0456, 0.0067], ["S", 0.2188, 0.0461, 0.1222], ["Mo", 0.7193, 0.7116, 0.0646], ["S", 0.387, 0.3789, 0.0069], ["S", 0.3857, 0.3789, 0.1226], ["Mo", 0.8869, 0.0454, 0.0647], ["S", 0.5531, 0.7119, 0.0068], ["S", 0.5528, 0.7117, 0.1225], ["Mo", 0.7199, 0.2121, 0.0648], ["S", 0.3867, 0.8789, 0.0071], ["S", 0.3847, 0.8767, 0.1215], ["Mo", 0.8853, 0.5453, 0.0647], ["S", 0.5533, 0.2123, 0.0073], ["S", 0.5533, 0.2115, 0.1228], ["Mo", 0.053, 0.8785, 0.0645], ["S", 0.7185, 0.5448, 0.0069], ["S", 0.7193, 0.5454, 0.1227], ["Mo", 0.0524, 0.3784, 0.0645], ["S", 0.72, 0.0452, 0.0069], ["S", 0.7202, 0.0454, 0.1222], ["O", 0.3725, 0.6066, 0.4007], ["O", 0.8442, 0.3096, 0.4699], ["Si", 0.3694, 0.1384, 0.5239], ["O", 0.8458, 0.5946, 0.6606], ["Si", 0.7537, 0.6988, 0.4813], ["O", 0.7772, 0.2164, 0.5585], ["O", 0.477, 0.1046, 0.6806], ["O", 0.6805, 0.0274, 0.4903], ["O", 0.1528, 0.4466, 0.6691], ["Si", 0.8097, 0.4917, 0.8149], ["O", 0.5653, 0.9402, 0.2314], ["O", 0.9522, 0.1515, 0.5082], ["O", 0.4642, 0.7886, 0.3237], ["Ca", 0.8289, 0.6454, 0.3599], ["Si", 0.2236, 0.912, 0.6051], ["O", 0.8663, 0.258, 0.2466], ["Ca", 0.0669, 0.5291, 0.5011], ["O", 0.7189, 0.0909, 0.825], ["O", 0.354, 0.3932, 0.2961], ["Ca", 0.6399, 0.8113, 0.2738], ["Ca", 0.4293, 0.4796, 0.5443], ["Si", 0.151, 0.0012, 0.3699], ["O", 0.7899, 0.83, 0.8136], ["O", 0.0617, 0.6837, 0.326], ["O", 0.0916, 0.1552, 0.7754], ["O", 0.5242, 0.8784, 0.4198], ["O", 0.4797, 0.2962, 0.5442], ["Si", 0.0297, 0.7676, 0.5268], ["Si", 0.7956, 0.1767, 0.6141], ["Si", 0.8254, 0.7511, 0.8557], ["Ca", 0.0362, 0.5833, 0.6275], ["O", 0.1654, 0.7843, 0.5003], ["O", 0.8853, 0.9254, 0.6253], ["O", 0.4788, 0.1085, 0.8037], ["Si", 0.3175, 0.0316, 0.7048], ["O", 0.1307, 0.4564, 0.3153], ["Si", 0.6358, 0.2292, 0.6942], ["Si", 0.752, 0.9134, 0.6536], ["O", 0.7534, 0.5986, 0.4386], ["Si", 0.415, 0.7596, 0.379], ["O", 0.9578, 0.2193, 0.6249], ["O", 0.8134, 0.5364, 0.7569], ["O", 0.1423, 0.4176, 0.4514], ["Si", 0.7381, 0.5317, 0.7055], ["O", 0.4562, 0.2155, 0.8913], ["O", 0.0973, 0.2287, 0.2715], ["Si", 0.8628, 0.9826, 0.3596], ["O", 0.5967, 0.4362, 0.3285], ["Ca", 0.8029, 0.701, 0.5965], ["O", 0.9581, 0.5087, 0.8308], ["O", 0.6991, 0.0123, 0.6254], ["O", 0.304, 0.1659, 0.723], ["O", 0.2178, 0.9898, 0.6556], ["O", 0.6913, 0.7982, 0.4626], ["O", 0.7473, 0.9254, 0.7122], ["Ca", 0.4009, 0.2589, 0.6294], ["O", 0.218, 0.1213, 0.5135], ["O", 0.6959, 0.2006, 0.7434], ["Si", 0.2862, 0.7736, 0.7702], ["O", 0.2867, 0.4027, 0.7434], ["O", 0.2077, 0.8253, 0.9097], ["Si", 0.6502, 0.3233, 0.3501], ["O", 0.3771, 0.4232, 0.4621], ["Si", 0.5387, 0.6105, 0.6658], ["Si", 0.5185, 0.4437, 0.2749], ["O", 0.1622, 0.6683, 0.228], ["O", 0.6397, 0.6067, 0.7107], ["O", 0.758, 0.7618, 0.9085], ["O", 0.2371, 0.0194, 0.8439], ["Ca", 0.5973, 0.76, 0.7673], ["O", 0.2784, 0.1182, 0.4027], ["Si", 0.6503, 0.1735, 0.8029], ["O", 0.2001, 0.9985, 0.3145], ["O", 0.9163, 0.8082, 0.5025], ["O", 0.4359, 0.8073, 0.7867], ["O", 0.0195, 0.0307, 0.3782], ["O", 0.6163, 0.3664, 0.6953], ["Si", 0.3094, 0.5239, 0.454], ["Si", 0.1546, 0.8549, 0.8571], ["Ca", 0.9875, 0.4974, 0.2722], ["O", 0.6636, 0.607, 0.528], ["Si", 0.2511, 0.2457, 0.7641], ["Si", 0.824, 0.1814, 0.5046], ["O", 0.2899, 0.8018, 0.3836], ["O", 0.7991, 0.0267, 0.4069], ["Ca", 0.4129, 0.3601, 0.3872], ["Si", 0.115, 0.7202, 0.3825], ["O", 0.3529, 0.0148, 0.2267], ["Ca", 0.8696, 0.0518, 0.7822], ["O", 0.3621, 0.2752, 0.8091], ["O", 0.6977, 0.3296, 0.8255], ["O", 0.9925, 0.8081, 0.8627], ["O", 0.0392, 0.5905, 0.4187], ["Si", 0.6771, 0.9289, 0.4454], ["O", 0.5977, 0.5994, 0.256], ["O", 0.6297, 0.7531, 0.6346], ["Ca", 0.3874, 0.8581, 0.5212], ["O", 0.5943, 0.3051, 0.4071], ["Ca", 0.1339, 0.1977, 0.4507], ["O", 0.1789, 0.7628, 0.8146], ["Ca", 0.0389, 0.0734, 0.569], ["O", 0.8171, 0.413, 0.3417], ["Ca", 0.286, 0.8345, 0.2833], ["Ca", 0.5976, 0.1594, 0.2438], ["O", 0.494, 0.4876, 0.6276], ["Si", 0.388, 0.159, 0.8371], ["O", 0.8764, 0.017, 0.2296], ["O", 0.5662, 0.1688, 0.3262], ["Ca", 0.6762, 0.3861, 0.4847], ["Ca", 0.4524, 0.0645, 0.4048], ["O", 0.2412, 0.7787, 0.6085], ["O", 0.4424, 0.0812, 0.4861], ["O", 0.3461, 0.6331, 0.4996], ["Si", 0.1928, 0.3533, 0.3146], ["O", 0.7792, 0.8234, 0.3422], ["O", 0.4992, 0.3136, 0.2423], ["O", 0.7567, 0.5827, 0.8458], ["O", 0.1002, 0.4586, 0.5778], ["O", 0.2075, 0.6148, 0.7428], ["O", 0.9376, 0.6107, 0.5505], ["O", 0.0801, 0.8448, 0.3967], ["O", 0.3524, 0.0394, 0.5747], ["Si", 0.1163, 0.3575, 0.6161], ["O", 0.1847, 0.2979, 0.3696], ["O", 0.4203, 0.6292, 0.6955], ["Si", 0.261, 0.5182, 0.7152], ["O", 0.8588, 0.0882, 0.318], ["Ca", 0.9818, 0.3784, 0.39], ["O", 0.0747, 0.8724, 0.577], ["Si", 0.9243, 0.1588, 0.2642], ["O", 0.7471, 0.2632, 0.6498], ["O", 0.2163, 0.295, 0.6022], ["O", 0.2784, 0.8907, 0.7336], ["Ca", 0.2661, 0.148, 0.2508], ["H", 0.8422, 0.0217, 0.1972], ["H", 0.2037, 0.6476, 0.2005], ["H", 0.5198, 0.9032, 0.2002], ["H", 0.3391, 0.9638, 0.1964], ["H", 0.5514, 0.2926, 0.8905], ["H", 0.2989, 0.8335, 0.9094], ["H", 0.7313, 0.8326, 0.9086], ["H", 0.0442, 0.5943, 0.8226]]}, "definitions": "The barrier for holes is the channel's valence edge less the insulator's, and that for electrons is the insulator's conduction edge less the channel's. By our own rule, the glass's valence edge passes over one filled level for every 20 anions, which in oxides usually puts it 0.2 to 0.7 eV under the highest, and with nitrogen can put it further. Its conduction edge passes over up to as many empty levels that are spread over fewer than ten atoms.", "run_times": ["r²SCAN and HSE06 on the channel in our DFT code, 2 runs (3 to 12 atoms): 8 to 30 s each on 16 vCPUs (AMD EPYC, Intel Xeon).", "melt, quench and vibrations of the glass with PET-MAD, 6 runs (117 atoms): 1,856 to 2,880 s each on 4 vCPUs (AMD EPYC).", "r²SCAN relaxation of the glass in our DFT code, 6 runs (117 atoms): 149 to 402 s each on 16 vCPUs (AMD EPYC).", "levels of the glass in our DFT code, once with HSE06 and twice with dielectric-dependent PBE0, 6 runs (117 atoms): 276 to 575 s each on 16 vCPUs (AMD EPYC).", "melt and quench of the film with PET-MAD, 16 runs (142 atoms): 2,393 to 6,678 s each on 4 vCPUs (AMD EPYC).", "relaxation of the sheet on the film with PET-MAD and D3, 16 runs (178 atoms): 488 to 1,239 s each on 4 vCPUs (AMD EPYC).", "r²SCAN+rVV10 relaxation of the stack in our DFT code, 16 runs (178 atoms): 70 to 119 s each on 16 vCPUs (AMD EPYC, Intel Xeon)."]}